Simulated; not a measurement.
{"formula": "FeAl", "space_group": "P4/mmm", "property": "relaxed structure and ground state", "method": {"name": "r²SCAN-L", "program": "VASP 6.6.1", "in_general": "The crystal is relaxed with density functional theory in VASP, a plane-wave PAW code, using r²SCAN-L, a meta-GGA functional that takes the density's Laplacian in place of the orbitals' kinetic energy, with spin. DFT starts from a learned potential's guess (PET-MAD or PET-OMat) where that lies near the starting structure, and from the starting structure too where the guess goes far. A few collinear magnetic orders are tried wherever a moment survives, and the relaxation keeps the starting symmetry unless such an order lowers it. All this is at 0 K, for perfectly ordered crystals, without zero-point energy, spin–orbit coupling, a Hubbard U or long-range dispersion forces. VASP gives the energies, forces and stresses, and our own optimiser moves the atoms and the cell, with the stress corrected for the finite cutoff. With moments it converges badly in VASP at these settings. In our tests on 16 small magnets a tenth of its runs failed, and only four crystals had a result after four or more hours on 16 CPUs. Four elements that it doesn't take here converged in it to energies that seem too low by over 0.1 eV per atom, and a compound could do the same.", "caveats": ["In our tests this functional took one or more elements, which it isn't run on, to energies that seem too low by over 0.1 eV per atom. A compound could do the same."]}, "caution": "Some of these results are doubtful; see the notes after them.", "values": {"volume_Å3_per_atom": 12.08, "density_g_per_cm3": 5.69, "formation_energy_eV_per_atom": -0.325, "band_gap_eV": 0.0, "magnetic_order": "antiferromagnetic", "net_spin_moment_μB_per_formula_unit": 0.0, "largest_atomic_spin_moment_μB": 1.42}, "structure": {"cell": {"a": 2.964, "c": 2.749}, "sites": [["Fe", "1a", 0, 0, 0], ["Al", "1d", 0.5, 0.5, 0.5]], "relaxed_in": "r²SCAN-L", "starting_structure": "a measured one from the Crystallography Open Database", "before_relaxation": {"space_group": "Pm-3m", "cell": {"a": 2.91}, "sites": [["Fe", "1a", 0, 0, 0], ["Al", "1b", 0.5, 0.5, 0.5]]}}, "measured": ["Measured at an unlisted temperature, in space group Pm-3m: a = 2.910 Å (Makhlouf et al., Journal of Magnetism and Magnetic Materials 135, 257, 1994; COD 1541193). The relaxed volume is 2.0% smaller. The relaxed crystal is less symmetric than the measured one: its cell's shape differs by strains of up to 5.0%."], "notes_on_the_results": {"notes": ["Relaxed FeAl: space group P4/mmm, 2 atoms in the primitive cell, 12.08 Å³ per atom, 5.69 g/cm³", "The crystal began in space group Pm-3m with 2 atoms in the primitive cell, and lost some of that symmetry.", "Neighbours: Fe has 8 Al at 2.51 Å and 2 Fe at 2.75 Å. Al has 8 Fe at 2.51 Å and 2 Al at 2.75 Å.", "Formation energy: −0.325 eV per atom, from ferromagnetic bcc Fe (space group Im-3m) and fcc Al (space group Fm-3m).", "Magnetism: antiferromagnetic, with no net moment. Spins are parallel out to 2.75 Å, and opposed in all of the Fe–Fe pairs at 2.96 Å and in all at 4.04 Å. The spins form alternating (110) layers, 2.1 Å apart. The moments within atomic spheres, whose radii are about 0.4 of each atom's shortest bond and so grow with it, are Fe ±1.42 μB.", "This is the lowest state found from 12 collinear starts. On the structure relaxed from parallel spins, rougher runs with fewer k-points give the states these energies in meV per Fe, by the share of Fe–Fe pairs that are opposed: 1/6 at 2.88 Å (0.8 μB on Fe), −11.0; parallel (0.8 μB on Fe), 0; 1/3 at 2.88 Å (0.9 μB on Fe), +2.7; this order (2/3 at 2.88 Å), +3.7. With each relaxed and with the full k-points, this state lies 30 meV per Fe below parallel spins. The order that is lowest in the list has no final run to set against this one, so the pattern of the opposed spins is in doubt. The list leaves out further states, from +6.9 up.", "This order ends lower than in the list, after a relaxation that strains the crystal by up to 4.5%.", "Band gap (r²SCAN-L): none, so it is a metal. The density of states at the Fermi level, averaged over about 0.1 eV, is 0.70 per eV per atom."], "on_the_method": {"caveats": ["The order that is lowest in the list has no final run to set against this one, so the pattern of the opposed spins is in doubt."]}}, "run_times": {"this_calculation": ["VASP, r²SCAN-L single point, 16 runs (light settings): from 17 s (2 atoms, 13×13×13 k-mesh) to 30 min (8 atoms, 512 k-points, spin-polarised) on 4 vCPUs, summing to 2.0 h.", "VASP, r²SCAN-L single point (8 atoms, 484 k-points, spin-polarised): 17 min on 16 vCPUs (Intel Xeon).", "The learned potential PET-OMat, finite-difference Hessian to precondition DFT's relaxation, 11 runs: from 7 s (2 atoms) to 12 s (4 atoms) on 4 vCPUs, summing to 1.7 min.", "VASP, r²SCAN-L relaxation, 2 runs (2 atoms, 2,048 k-points, spin-polarised, 3 steps): 7.8 to 44 min each on 4 vCPUs.", "VASP, r²SCAN-L relaxation, 8 runs (spin-polarised): from 6.7 min (2 atoms, 4,394 k-points, 3 steps) to 2.2 h (4 atoms, 2,268 k-points, 11 steps) on 16 vCPUs, summing to 6.1 h.", "VASP, r²SCAN-L single point, with its SCF unconverged (2 atoms, 13×13×13 k-mesh, spin-polarised, light settings): 12 min on 4 vCPUs (Intel Xeon).", "VASP, check of an input that wasn't run, unfinished: 2 s on 4 vCPUs (AMD EPYC).", "VASP, check of an input that wasn't run, unfinished, 2 runs: 2 s each on 16 vCPUs (AMD EPYC).", "VASP, r²SCAN-L relaxation, with its SCF unconverged, 3 runs (8 atoms, spin-polarised): from 34 min (484 k-points) to 53 min (256 k-points) on 16 vCPUs, summing to 2.1 h.", "VASP, r²SCAN-L single point with band energies (4 atoms, 2,268 k-points, bands at 228 k-points, spin-polarised): 9.2 min on 16 vCPUs (Intel Xeon).", "Together these used 151 vCPU-hours."]}}